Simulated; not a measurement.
{"formula": "Rb2K2OI2", "space_group": "I4/mmm", "property": "refractive index and optical absorption", "method": {"name": "r²SCAN+rVV10 by independent particles, moved to HSE06's gap, without excitons, local fields, phonons or spin–orbit coupling", "program": "dft", "known_error": "In our tests on 54 crystals with direct gaps over 1.2 eV, it missed the refractive index measured below the gap by 3% on average, while Abbe numbers were about a quarter too high, and absorption near the edge was often only half the measured."}, "notes": ["If p, d or f levels of I form a band edge, spin–orbit coupling mixes them, which can brighten a weak or forbidden transition, though not one that parity forbids.", "The onsets share the error of HSE06's gap. In our tests on 150 semiconductors to which it gave 1 to 4 eV, HSE06 missed the measured gap by 0.3 eV on average, and was up to about 1 eV too narrow in ionic ones.", "The remaining notes are on the crystal's structure and ground state.", "The gap in r²SCAN+rVV10 is typically 20 to 30% too narrow, by our tests."], "structure": {"cell": {"a": 5.289, "c": 17.948}, "sites": [["Rb", "4e", 0, 0, 0.1495], ["K", "4c", 0, 0.5, 0], ["O", "2a", 0, 0, 0], ["I", "4e", 0, 0, 0.3583]], "relaxed_in": "r²SCAN+rVV10", "starting_structure": "a calculated one, made by putting other elements into a structure from the Materials Project or the Crystallography Open Database and relaxing it with the learned potential PET-OMat"}, "values": {"refractive_index_at_long_wavelengths": 1.71, "electronic_permittivity": 2.92, "refractive_index_at_589_nm": 1.76, "refractive_index_at_589_nm_by_polarisation": {"across c": 1.74, "along c": 1.79}, "birefringence_at_long_wavelengths": 0.037, "birefringence_at_589_nm": 0.049, "abbe_number": null, "onset_of_direct_absorption_at_1_per_μm_eV": 2.71, "onset_above_band_gap_eV": 0.27, "onset_of_direct_absorption_at_10_per_μm_eV": 4.63, "direct_absorption_at_589_nm_per_μm": 0, "efficiency_of_an_ideal_solar_cell_0.5_μm_thick_by_direct_absorption_percent": 8.3}, "ground_state": {"method": "r²SCAN+rVV10", "program": "dft", "energy_above_hull_meV_per_atom": 0, "magnetic_order": "none"}, "notes_on_the_results": {"notes": ["Every transition is moved up by 0.81 eV, which makes the least direct gap 2.44 eV, as in HSE06. That is also its band gap.", "The transition across r²SCAN+rVV10's least direct gap, at Γ, is weak: its Kane energy 2|p|²/m is 0.28 eV, as a mean over polarisations (0.43 across c and 0.00 along c). That is summed over the 2 transitions within about 0.03 eV of the lowest. No transition at that point up to 3.0 eV higher has a mean Kane energy of 1 eV.", "The polarisations' onsets lie close together: their spread, from where one reaches 1 per μm to where all do, is 0.04 eV.", "Up to 9 eV, the mean ε₂, smoothed by 0.1 eV, has peaks of 0.71 at 4.7 eV, 5.4 at 7.4 eV and 4.7 at 8.3 eV.", "The mean index rises by 0.0530 from 656 to 486 nm, for an Abbe number of 14.3, which doesn't count, since the crystal absorbs at or near those wavelengths.", "Sunlight (AM1.5G) offers 6.9 mA/cm² above the band gap of 2.44 eV, of which a film 500 nm thick on a mirror, with no reflection at its front, absorbs 4.2. With only the radiative loss of a perfect absorber with that gap, a film's efficiency would be 8.3%."]}, "run_times": {"this_property": ["HSE06 single point with band energies (7 atoms, 75 k-points, bands at 4 k-points): 23 s on 16 vCPUs (Intel Xeon).", "r²SCAN+rVV10 single point with independent-particle optics (7 atoms, 64 k-points, 82 bands, k·p interpolation between the k-points): 26 s on 4 vCPUs (AMD EPYC).", "r²SCAN+rVV10 single point with independent-particle optics (7 atoms, 64 k-points, 1 k-point for the optics, 15 empty bands): 19 s on 4 vCPUs (AMD EPYC).", "Together these used 9.1 vCPU-minutes."]}}